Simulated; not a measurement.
{"formula": "InAl3As4", "space_group": "P-43m", "property": "point defect", "of": {"defect": "C on As's site"}, "method": {"name": "HSE06 supercell at one k-point, with the atoms relaxed from where r²SCAN left them after a search in PBEsol, and corrected for its size, with r²SCAN's changes of energy in a larger supercell of 96 atoms", "program": "VASP 6.6.1, with our DFT code for the band gap and the permittivities, and pydefect 0.10.1 for the correction", "known_error": "Only two deep acceptors' levels were checked, which were 0.06 and 0.13 eV deeper than measured; those tests had no larger supercell and no relaxation in the hybrid."}, "notes": ["Charges from +1 to −1 were calculated, in a supercell of 48 atoms whose images lie 10.0 Å apart. There, at one mean-value k-point, away from Γ, VASP relaxed eleven defect structures with PBEsol, and then, with r²SCAN, the best at each charge that the defect held. A relaxation stops, often at its first step in the second functional, once it is predicted to gain under 4 meV more in the first or 8 meV in the second, and that gain is counted. One that runs out of steps may have up to 50 meV left. The size correction (after Kumagai and Oba) uses a static permittivity of 11.2.", "Only the nearest neighbours are listed, so longer bonds may be left out.", "A shallow level's depth isn't the hybrid's own, since the model takes its mass and permittivity from the study in r²SCAN.", "The remaining notes are on the crystal's structure and ground state.", "The gap in r²SCAN is typically 20 to 30% too narrow, by our tests."], "caution": "Some of these results are doubtful; see the notes after them.", "structure": {"cell": {"a": 5.78}, "sites": [["In", "1a", 0, 0, 0], ["Al", "3c", 0, 0.5, 0.5], ["As", "4e", 0.2606, 0.2606, 0.2606]], "relaxed_in": "r²SCAN", "starting_structure": "an ordered model of a disordered alloy, made by putting other elements into a structure from the Materials Project or the Crystallography Open Database and relaxing it with the learned potential PET-OMat"}, "values": {"host_band_gap_eV": 2.18, "stable_charges": [0, -1], "transition_levels": [{"charges": "0/-1", "above_valence_band_eV": 0.09, "below_conduction_band_eV": 2.09, "kind": "shallow acceptor"}]}, "ground_state": {"method": "r²SCAN", "program": "our DFT code", "energy_above_hull_meV_per_atom": 11, "magnetic_order": "none"}, "notes_on_the_results": {"notes": ["VASP then relaxed the perfect cell and three of the defect's structures in HSE06, on the same lattice. The perfect cell's atoms hardly moved. The valence-band top is the perfect cell's highest level, moved by r²SCAN's step from its k-point to the true top, and the gap of 2.2 eV is HSE06's by our DFT code.", "With r²SCAN, VASP also relaxed the states that are stable or nearly so in a larger supercell, of 96 atoms whose images lie 14.2 Å apart, and corrected them likewise. That changed their energies by −0.03 eV at −1. HSE06 wasn't run in that cell, and its energies at those charges are given the same changes.", "As the Fermi level rises through the gap, the defect's charge goes from 0 to −1. (0/−1) is shallow: no deeper state of its hole was found, and a hydrogen-like model with a calculated band mass of 0.8 free-electron masses binds it by roughly 0.087 eV. No positive state was found to be stable in the gap.", "Counting from the valence-band top, the study from r²SCAN's energies, in the same gap, has (0/−1) shallow, about 0.087 eV from the valence-band top by a hydrogen-like model.", "At a charge of −1, it has 3 Al at 2.02 Å and 1 In at 2.25 Å, where As had 3 Al at 2.47 Å and 1 In at 2.61 Å.", "In HSE06 some of the charge is in a band at a charge of 0, so that state is left out.", "The defect's own relaxation in HSE06 gained 0.01 eV at +1 and 0.00 eV at −1.", "These further numbers aren't settled. A state at a charge of 0 isn't counted, since some of the charge is in a band. If it is counted, then by HSE06's own states, at +1, 0 and −1, (0/−1) lies 0.10 eV inside the valence band. The energy of so spread a hole depends on the cell. At its one k-point, the perfect crystal's highest filled level lies 0.44 eV below the valence-band top, and the hole gains up to 0.11 eV by exchange with itself."]}, "run_times": {"this_property": ["Our DFT code, r²SCAN single point (8 atoms, 54 k-points): 5 s on 4 vCPUs (AMD EPYC).", "Our DFT code, HSE06 single point (8 atoms, 54 k-points): 14 s on 16 vCPUs (AMD EPYC).", "Our DFT code, r²SCAN single point with band energies (8 atoms, 5×5×5 k-mesh, bands at 4 k-points): 5 s on 4 vCPUs (AMD EPYC).", "Our DFT code, r²SCAN DFPT Γ-point phonons, permittivity and Born charges with their ground state (8 atoms, 5×5×5 k-mesh, further k-points of its own for the field's response): 29 s on 16 vCPUs (AMD EPYC).", "pydefect, finite-size charge corrections, 13 runs: 2 to 3 s each on 4 vCPUs (AMD EPYC), summing to 31 s.", "Its runs, timed or not, include those on the perfect crystal, and the semilocal search for the defect's structures."]}}